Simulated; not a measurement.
{"formula": "BaGa2Sb2", "space_group": "R-3m", "property": "plasma frequency and Fermi velocity", "method": {"name": "r²SCAN+rVV10", "program": "The DFT code and BoltzTraP2 26.3.1", "known_error": "In our tests on 28 metals, its plasma frequencies missed the measured ones by 13% in the median and were mostly too high, most of all in the magnets Fe and FeSn, at 1.7 and 2.6 times the measured."}, "notes": ["The remaining notes are on the crystal's structure and ground state.", "The ground state's two gaps alone don't show whether spin–orbit coupling has inverted the bands."], "caution": "Some of these results are doubtful; see the notes after them.", "values": {"plasma_frequency_eV": null, "rms_fermi_velocity_1e5_m_per_s": null, "resistivity_times_mean_free_path_1e-16_ohm_m2": null}, "structure": {"cell": {"a": 4.424, "c": 27.201}, "sites": [["Ba", "3a", 0, 0, 0], ["Ga", "6c", 0, 0, 0.4553], ["Sb", "6c", 0, 0, 0.2468]], "relaxed_in": "r²SCAN+rVV10", "starting_structure": "a calculated one from the Alexandria database"}, "ground_state": {"method": "r²SCAN+rVV10", "program": "dft", "energy_above_hull_meV_per_atom": 60, "magnetic_order": "none"}, "notes_on_the_results": {"notes": ["BoltzTraP2 interpolated the bands from 9508 irreducible k-points. The sums over the Fermi surface are at 300 K, without spin–orbit coupling. The plasma frequency is Drude's, unscreened. All electrons are taken to have one mean free path λ, which isn't calculated. Correlations that make electrons heavier are left out. The figures below failed a check, so they are only a guide, and aren't given as values.", "The plasma frequency is 0.20 eV in the ab plane and 0.27 along c, with a root mean square of 0.23. The root-mean-square velocity is 3.85 × 10⁵ m/s. On their own k-mesh, these sums have 0.004 states per eV and atom at the Fermi level.", "The resistivity times λ is 5500 × 10⁻¹⁶ Ω m² in the ab plane and 2600 along c, with a harmonic mean of 4000. A product of over 999 isn't given as a value, since it is only rough, and the k-mesh's noise can make it far too low.", "With under 0.02 states per eV and atom at the Fermi level the sums are unsure, since the k-meshes may miss or misjudge such small pockets of carriers. The valence and conduction bands overlap by next to nothing, if at all, so the number of carriers depends strongly on the temperature.", "These figures aren't settled: between the two densest k-meshes that were used, the lowest, the middle and the highest plasma frequency differ by 0.01, 0.01 and 0.04 eV, and their root mean square by 10%.", "The remaining notes are on the crystal's structure and ground state.", "The crystal lies 60 meV per atom above another structure of this formula, a measured one (COD 4319982) in space group Pnma.", "The ground state's bands, in r²SCAN+rVV10, touch or overlap only slightly, and that functional can close a real gap."]}, "run_times": {"this_property": ["r²SCAN+rVV10 single point with band energies, 2 runs (5 atoms, 196 k-points): 11 s (bands at 66 k-points) and 16 s (bands at 144 k-points) on 4 vCPUs (Intel Xeon).", "r²SCAN+rVV10 single point with band energies, 11 runs (5 atoms, 196 k-points): from 6 s (bands at 438 k-points) to 57 s (bands at 3,170 k-points) on 16 vCPUs, summing to 4.2 min.", "BoltzTraP2, band interpolation and Boltzmann transport, 5 runs (5 atoms): from 4 s (2 bands, 66 irreducible k-points) to 65 s (3 bands, 3,000 irreducible k-points) on 4 vCPUs (AMD EPYC), summing to 86 s.", "BoltzTraP2, band interpolation and Boltzmann transport (5 atoms, 3 bands, 9,508 irreducible k-points): 5.8 min on 32 vCPUs (AMD EPYC).", "Together these used 4.3 vCPU-hours."]}}